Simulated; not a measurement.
{"formula": "AsPO4", "space_group": "Pnma", "property": "relaxed structure and formation energy", "method": {"name": "r²SCAN+rVV10", "program": "our DFT code", "known_error": "On layered crystals in our tests, it missed measured formation enthalpies by 0.08 eV per atom and volumes by 1.9% on average. Its competing phases and elements may have used any of our builds. Put on one zero, their energies agreed within 0.13 meV per atom in nine of ten, but about one magnetic run in fifty ended in another state."}, "notes": ["A learned potential took the relaxation's first steps, and DFT finished it. No distortion of lower symmetry was looked for, except any that an order of spins or orbitals brings, so the crystal may be unstable against one.", "The hull is built from a list of measured and predicted phases of these elements, in the same method. Most of those were relaxed by a learned potential and then loosely by DFT, which in a few left the potential's cell as it was.", "A label such as O1 counts that element's sites, in the structure's order.", "The formation energy is relative to grey As, black P (measured enthalpies usually start from red P or else from white P, which lies higher) and O₂ molecules.", "The gap in r²SCAN+rVV10 is typically 20 to 30% too narrow, by our tests."], "values": {"formation_energy_eV_per_atom": -1.917, "energy_above_hull_meV_per_atom": 0, "cohesive_energy_eV_per_atom": 4.92, "band_gap_eV": 5.43, "gap_is_direct": false, "least_direct_gap_eV": 5.48, "density_g_per_cm3": 3.79, "volume_Å3_per_atom": 12.39, "magnetic_order": "none", "dimensions_of_bonding": 2, "is_polar": false, "nearest_neighbours_Å": {"P–O": 1.48, "As–O": 1.81}, "neighbours": {"As": "3 O at 1.81 Å [AsO₃ trigonal pyramid]", "P": "4 O (1 at 1.48, 2 at 1.56 and 1 at 1.57 Å)", "O1": "1 P at 1.57 Å and 1 As at 1.81 Å (P–O–As 129°)", "O2": "1 P at 1.48 Å", "O3": "1 P at 1.56 Å and 1 As at 1.81 Å (P–O–As 127°)"}, "lowest_mixture_of_other_formulas": [{"formula": "AsP3O9", "space_group": "Cc", "share_of_atoms": 0.722, "formation_energy_eV_per_atom": -2.033, "structure_is_from": "Alexandria"}, {"formula": "As2O3", "space_group": "P2_1/c", "share_of_atoms": 0.278, "formation_energy_eV_per_atom": -1.299, "structure_is_from": "the Materials Project"}], "energy_above_that_mixture_meV_per_atom": -88}, "measured": ["Measured at an unlisted temperature: a = 8.431 Å, b = 5.023 Å and c = 7.204 Å (Zeitschrift für Naturforschung B 37, 136, 1982; COD 9009805). The relaxed volume is 2.5% smaller. In the measured cell, the relaxed fractional coordinates put every atom within 0.08 Å of its measured place.", "Measured: volume 12.71 Å³/atom (diffraction)."], "structure": {"cell": {"a": 8.301, "b": 5.04, "c": 7.108}, "sites": [["As", "4c", 0.2494, 0.25, 0.1998], ["P", "4c", 0.0782, 0.25, 0.819], ["O", "4c", 0.2333, 0.25, 0.9457], ["O", "4c", 0.4208, 0.25, 0.5827], ["O", "8d", 0.0971, 0.0043, 0.6863]], "relaxed_in": "r²SCAN+rVV10", "before_relaxation": {"source": "a measured one from the Crystallography Open Database", "space_group": "Pnma", "cell": {"a": 8.431, "b": 5.023, "c": 7.204}, "sites": [["As", "4c", 0.2444, 0.25, 0.1964], ["P", "4c", 0.0825, 0.25, 0.8163], ["O", "4c", 0.231, 0.25, 0.9478], ["O", "4c", 0.4262, 0.25, 0.5913], ["O", "8d", 0.1047, 0.0032, 0.6872]]}}, "notes_on_the_results": {"notes": ["Through its 3 O, As shares corners with 3 P. Through its 4 O, P shares corners with 3 As.", "The strongest bonds, judged by their lengths, form layers, and the shortest contact between those is O–O at 2.99 Å.", "An estimate puts this formula's other structure higher. It rests on a stored DFT result in VASP's r²SCAN+D4, shifted by a fit to the scale of our DFT code's r²SCAN+rVV10. Only the shift depends on a structure that a learned potential relaxed.", "No moments survive from a start with parallel spins.", "The band gap is indirect, from Γ to a point near k = (0, 0.4, 0.29). The least direct gap lies at a point near k = (0, 0.36, 0.19). Here k is in the reciprocal axes of the conventional cell."]}, "run_times": {"relaxation_and_ground_state": ["Our DFT code, r²SCAN+rVV10 single point (24 atoms, 45 k-points, spin-polarised): 12 s on 16 vCPUs (AMD EPYC).", "Our DFT code, r²SCAN+rVV10 relaxation, 2 runs (24 atoms): 10 s (144 k-points, 2 steps) and 12 s (45 k-points, 9 steps) on 16 vCPUs (AMD EPYC).", "Our DFT code, r²SCAN+rVV10 single point with band energies, 3 runs (24 atoms, 36 k-points): from 7 s (bands at 14 k-points) to 11 s (bands at 81 k-points) on 16 vCPUs (AMD EPYC), summing to 28 s.", "Together these used 17 vCPU-minutes."]}}